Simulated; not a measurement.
{"formula": "CsKZn2Cl6", "space_group": "C2/c", "property": "refractive index and optical absorption", "method": {"name": "r²SCAN+rVV10 by independent particles, moved to HSE06's gap, without excitons, local fields, phonons or spin–orbit coupling", "program": "dft", "known_error": "In our tests on 54 crystals with direct gaps over 1.2 eV, it missed the refractive index measured below the gap by 3% on average, while Abbe numbers were about a quarter too high, and absorption near the edge was often only half the measured."}, "notes": ["The onsets rest on HSE06's gap, which is too narrow in such halides, and leave out excitons, which lower a real edge and so take back part of that error. In our tests on five, that gap lay from 1.5 eV under the measured edge of absorption to 0.3 above it.", "The remaining notes are on the crystal's structure and ground state.", "The gap of a halide in r²SCAN+rVV10 is typically 25 to 35% too narrow, by our tests."], "values": {"refractive_index_at_long_wavelengths": 1.62, "electronic_permittivity": 2.63, "refractive_index_at_589_nm": 1.64, "refractive_index_at_589_nm_by_polarisation": {"along c": 1.63, "perpendicular to the bc plane": 1.65, "along b": 1.65}, "birefringence_at_long_wavelengths": 0.017, "birefringence_at_589_nm": 0.017, "abbe_number": 46, "onset_of_direct_absorption_at_1_per_μm_eV": 5.87, "onset_above_band_gap_eV": 0.07, "onset_of_direct_absorption_at_10_per_μm_eV": 6.47, "direct_absorption_at_589_nm_per_μm": 0, "efficiency_of_an_ideal_solar_cell_0.5_μm_thick_by_direct_absorption_percent": 0.0}, "structure": {"cell": {"a": 13.655, "b": 13.157, "c": 6.968, "beta": 102.18}, "sites": [["Cs", "4e", 0, 0.1857, 0.25], ["K", "4e", 0, 0.6072, 0.25], ["Zn", "8f", 0.2187, 0.0883, 0.7649], ["Cl", "8f", 0.1161, 0.419, 0.175], ["Cl", "8f", 0.1603, 0.2441, 0.6958], ["Cl", "8f", 0.1443, 0.0218, 0.0097]], "relaxed_in": "r²SCAN+rVV10", "starting_structure": "a calculated one from the Alexandria database"}, "ground_state": {"method": "r²SCAN+rVV10", "program": "dft", "energy_above_hull_meV_per_atom": 33, "magnetic_order": "none"}, "notes_on_the_results": {"notes": ["Every transition is moved up by 0.92 eV, which makes the least direct gap 5.80 eV, as in HSE06. That is also its band gap.", "The transition across r²SCAN+rVV10's least direct gap, at Γ, is allowed: its Kane energy 2|p|²/m is 1.61 eV, as a mean over polarisations. Another strong transition lies only 0.13 eV higher, and isn't counted.", "Some polarisation reaches 1 per μm at 5.81 eV, and at 6.00 eV all of them do, a spread of 0.19 eV. The first polarisation lies at 22° from c and the last along b, 90° apart.", "Up to 13 eV, the mean ε₂, smoothed by 0.1 eV, has peaks of 3.4 at 9.6 eV and 4.0 at 10.6 eV."]}, "run_times": {"this_property": ["HSE06 single point with band energies (20 atoms, 12 k-points, bands at 3 k-points): 13 s on 16 vCPUs (AMD EPYC).", "r²SCAN+rVV10 single point with independent-particle optics (20 atoms, 30 k-points, 15-point k-mesh for the optics, 191 bands, k·p interpolation between the k-points): 22 s on 16 vCPUs (AMD EPYC).", "r²SCAN+rVV10 single point with independent-particle optics (20 atoms, 30 k-points, 1 k-point for the optics, 59 empty bands): 30 s on 16 vCPUs (Intel Xeon).", "Together these used 17 vCPU-minutes."]}}